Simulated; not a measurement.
{"formula": "Na3RhCl6", "space_group": "P-31c", "property": "Seebeck coefficient against doping and temperature", "of": {"carriers": "electrons"}, "method": {"name": "Boltzmann equation at a constant relaxation time, on HSE06's bands with spin–orbit coupling, as our own script fitted them to its levels and r²SCAN's", "program": "The DFT code and BoltzTraP2 26.3.1", "known_error": "In our only tests with gaps over 1 eV in r²SCAN, on three oxides and TiCoSb, whose gaps reach 2.2 eV, it fell short of all 14 measured coefficients, typically by a third. Our checks add no k-points between the lines that a note describes, so a value can occasionally be off by several times what they show, above all where many bands cross near an edge, as in a supercell."}, "notes": ["Each mass is that of one parabolic band with as many electrons and the same conductivity or Seebeck coefficient.", "The values without an axis are for grains of all orientations side by side.", "While one sign of carrier conducts, the coefficient depends on how the relaxation time changes with energy, and not on its length. The second set of values has scattering in proportion to the density of states, which in doped crystals missed measurements by more, nearly always falling short, and sometimes had the wrong sign.", "Doping only moves the Fermi level in the static crystal's bands, which is crude at 10²¹ per cm³. Phonon drag and polarons are left out, and whether the crystal can be so doped or so heated isn't calculated.", "The remaining notes are on the crystal's structure and ground state.", "In our tests on compounds of Rh, Ir, Pd, Pt or Au with oxygen or a halogen, the gap in r²SCAN was typically 30 to 50% narrower than HSE06's, which may itself be too wide."], "caution": "Some of these results are doubtful; see the notes after them.", "values": {"net_doping_per_cm3": [1e+18, 1e+19, 1e+20, 1e+21], "seebeck_coefficient_microvolt_per_K": {"300 K": [-715, -517, -319, -124], "600 K": [-771, -573, -374, -176], "900 K": [-797, -598, -400, -199]}, "seebeck_coefficient_with_scattering_by_density_of_states_microvolt_per_K": {"300 K": [-682, -484, -286, -94], "600 K": [-742, -544, -346, -147], "900 K": [-773, -574, -376, -175]}, "seebeck_coefficient_by_axis_microvolt_per_K": {"a": {"300 K": [-728, -530, -331, -135], "600 K": [-774, -576, -377, -176], "900 K": [-795, -597, -398, -196]}, "c": {"300 K": [-707, -509, -311, -117], "600 K": [-769, -571, -372, null], "900 K": [null, null, null, null]}}, "conductivity_over_relaxation_time_1e18_per_ohm_m_s": {"300 K": [0.0066, 0.066, 0.65, 5.6], "600 K": [0.0042, 0.042, 0.41, 3.6], "900 K": [0.0028, 0.028, 0.28, 2.5]}, "conductivity_over_relaxation_time_by_axis_1e18_per_ohm_m_s": {"a": {"300 K": [0.0038, 0.038, 0.38, 3.5], "600 K": [0.0026, 0.026, 0.25, 2.3], "900 K": [0.0018, 0.018, 0.17, 1.6]}, "c": {"300 K": [0.012, 0.12, 1.2, 9.8], "600 K": [0.0074, 0.074, 0.73, null], "900 K": [null, null, null, null]}}, "fermi_level_above_the_conduction_band_bottom_eV": {"300 K": [-0.16, -0.1, -0.04, 0.03], "600 K": [-0.38, -0.26, -0.14, -0.01], "900 K": [-0.61, -0.43, -0.25, -0.07]}, "conductivity_mass_in_electron_masses": {"300 K": [4.3, 4.3, 4.3, 5.0], "600 K": [6.7, 6.8, 6.8, 7.7], "900 K": [9.9, 9.9, 10, 11]}, "seebeck_mass_in_electron_masses": {"300 K": [5.6, 5.6, 5.5, 4.7], "600 K": [4.3, 4.3, 4.3, 3.9], "900 K": [3.5, 3.5, 3.5, 3.2]}, "highest_power_factor_over_relaxation_time_1e10_W_per_m_K2_s": {"300 K": 10, "600 K": 11, "900 K": 10}, "doping_at_that_power_factor_per_cm3": {"300 K": 5e+20, "600 K": 8e+20, "900 K": 1e+21}, "seebeck_coefficient_at_that_power_factor_microvolt_per_K": {"300 K": -185, "600 K": -196, "900 K": -199}, "gap_of_these_bands_eV": 3.58}, "structure": {"cell": {"a": 6.807, "c": 11.957}, "sites": [["Na", "2a", 0, 0, 0.25], ["Na", "4f", "1/3", "2/3", 0.5414], ["Rh", "2c", "1/3", "2/3", 0.25], ["Cl", "12i", 0.0573, 0.3801, 0.1343]], "relaxed_in": "r²SCAN", "starting_structure": "a calculated one from the Open Quantum Materials Database"}, "ground_state": {"method": "r²SCAN", "program": "dft", "energy_above_hull_meV_per_atom": 11, "magnetic_order": "none"}, "notes_on_the_results": {"notes": ["The bands are r²SCAN's, corrected by a fit to HSE06's own levels at 29 k-points. Near the edges the fit misses a point that is left out of it by about 2 meV, on average.", "The bands have a gap of 3.58 eV, against a gap of 2.20 eV in r²SCAN with spin–orbit coupling.", "Within 0.3 eV of their bottom, the conduction bands have minima at a point near k = (0.67, −0.33, 0.36) (2 valleys), at a point near k = (0.2, 0.2, 0.22) (6 valleys, 0.16 eV higher), at a point near k = (0.33, 0.33, 0.11) (2 valleys, 0.19 eV higher) and at A (one valley, 0.23 eV higher). Here k is in the reciprocal axes of the conventional cell. Valleys with a barrier of under 15 meV between them count as one. Where two bands cross, the interpolation can make the crossing look like a valley.", "The sums count the calculated bands' states within 1.2 eV of the band edges, with BoltzTraP2's limit on the Fermi function's argument (fd._FD_XMAX) set to 60. For the second set, our script finds the mean squared velocity at each energy in bins of 0.005 meV, on up to eight randomly shifted k-meshes.", "BoltzTraP2 interpolated the bands from 187 k-points that symmetry leaves distinct, and misses further points near the edges by about 1 meV. The crystal's lattice planes lie up to 12.0 Å apart, so each k-point near a band edge was put on a line of 16 across the zone, at right angles to those planes. As a check, the sums were repeated with lines of half as many, and with a Fourier series that is smoother from one line to the next, each time with other random shifts. That changes the given tables of Seebeck coefficients and conductivities by 5% or less, with a coefficient's size taken as at least 86 μV/K and at most 500. Any that it changes by over 5%, or doesn't give, is null, as is an axis's coefficient wherever its conductivity is. So is any mass or power factor that rests on one, or itself changes by over 10%, or whose best doping isn't settled.", "The highest power factor is sought among the dopings of 10¹⁷ to 10²¹ per cm³ that give the coefficient the carriers' own sign, and leave the Fermi level within 0.5 eV of the gap. At 900 K it is still rising at one of those limits."]}, "run_times": {"this_property": ["r²SCAN+SOC single point with band energies, 3 runs (20 atoms, 32 k-points): from 14 s (bands at 4 k-points) to 51 s (bands at 18 k-points) on 16 vCPUs (Intel Xeon), summing to 1.8 min.", "Gaussian-process model of a hybrid's correction to the bands, 3 runs: 1 s each on 4 vCPUs (Intel Xeon), summing to 3 s.", "HSE06+SOC single point with band energies, 3 runs (20 atoms, 12 k-points, light settings): from 1.9 min (bands at 7 k-points) to 4.4 min (bands at 9 k-points) on 32 vCPUs (Intel Xeon), summing to 9.6 min.", "r²SCAN+SOC single point with band energies, 2 runs (20 atoms, 32 k-points, bands at 82 k-points): 2.0 to 2.1 min each on 16 vCPUs (Intel Xeon).", "BoltzTraP2, band interpolation and Boltzmann transport, 3 runs (20 atoms, 21 bands): from 25 s (95 irreducible k-points) to 35 s (187 irreducible k-points) on 4 vCPUs (AMD EPYC), summing to 89 s.", "BoltzTraP2, band interpolation and search for valleys (20 atoms, 21 bands, 29 irreducible k-points): 3 s on 4 vCPUs (AMD EPYC).", "Together these used 6.8 vCPU-hours."]}}